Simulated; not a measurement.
{"formula": "Mn2OF3", "space_group": "Pnma", "property": "electric field gradients and quadrupole couplings", "method": {"name": "r²SCAN+U (U = 1.7 eV on Mn)", "program": "dft", "known_error": "In our tests on 74 crystals, none a known magnet or with a U, 83 quadrupole couplings lay typically 10% from the measured ones, but small ones can be far off, and in four salts with nearly degenerate d orbitals Fe's Mössbauer splittings were mostly 1.6 to 3 times too large."}, "notes": ["The gradients are for atoms at rest. Vzz is the tensor's principal value of largest size. A coupling is the size of eQVzz/h, for the isotope's tabulated quadrupole moment Q (Stone, IAEA, INDC(NDS)-0833, 2021). A site's number counts its element's sites in the structure's order.", "The gradients are those of the magnetic state, whose order, uneven filling of the orbitals or slight distortion can give a site a gradient or an asymmetry that the structure's symmetry forbids. Where it makes a site's atoms differ, the largest is given. An NQR line leaves out the hyperfine field of that order, which would split it.", "The remaining notes are on the crystal's structure and ground state.", "In our tests on five chlorides and bromides, the gap in r²SCAN with a U was up to 1.5 eV too narrow. We have tested no fluoride, whose gap may be several eV too narrow.", "r²SCAN+U can choose the wrong magnetic order, or give one to a crystal that really has none."], "caution": "The crystal's structure or ground state is in some doubt; see the notes after the results.", "values": {"sites": {"Mn1": {"Vzz_1e21_V_per_m2": -2.14, "asymmetry": 0.66, "Vzz_axis": "at 19° to its shortest bond (to O)", "isotope": "55Mn", "quadrupole_coupling_size_MHz": 17.1, "highest_NQR_line_MHz": 4.78}, "Mn2": {"Vzz_1e21_V_per_m2": -3.77, "asymmetry": 0.37, "Vzz_axis": "along its bonds to F and O", "isotope": "55Mn", "quadrupole_coupling_size_MHz": 30.0, "highest_NQR_line_MHz": 8.79}, "O": {"Vzz_1e21_V_per_m2": -9.37, "asymmetry": 0.06, "isotope": "17O", "quadrupole_coupling_size_MHz": 5.8, "highest_NQR_line_MHz": 1.74}, "F1": {"Vzz_1e21_V_per_m2": -3.63, "asymmetry": 0.14}, "F2": {"Vzz_1e21_V_per_m2": -8.0, "asymmetry": 0.4}}}, "structure": {"cell": {"a": 10.44, "b": 5.951, "c": 4.719}, "sites": [["Mn", "4a", 0, 0, 0], ["Mn", "4c", 0.2178, 0.25, 0.4561], ["O", "4c", 0.0676, 0.25, 0.1923], ["F", "4c", 0.3957, 0.25, 0.7069], ["F", "8d", 0.1599, -0.0001, 0.752]], "relaxed_in": "r²SCAN+U (U = 1.7 eV on Mn)", "starting_structure": "a calculated one from the Materials Project"}, "ground_state": {"method": "r²SCAN+U", "program": "dft", "energy_above_hull_meV_per_atom": 54, "magnetic_order": "ferromagnetic"}, "notes_on_the_results": {"notes": ["By Löwdin's projections, Mn1's d orbitals hold 4.98 electrons, and dxy + dx²−y² − (dxz + dyz)/2 − dz² is +0.25, with z along the axis of Vzz; Mn2's d orbitals hold 5.16 electrons, and dxy + dx²−y² − (dxz + dyz)/2 − dz² is 0.00, with z along the axis of Vzz. These counts move charge from anions to cations, so they compare only between sites with like neighbours, and to about 0.03 electron. A positive imbalance makes Vzz more positive, but uneven p orbitals, which aren't counted, often outweigh it.", "The remaining notes are on the crystal's structure and ground state.", "Another structure of this formula, one from the Materials Project in space group Imma, lies 23 meV per atom below the crystal.", "The electrons with a U may settle in several states, and this is the lowest that a search found in this cell."]}, "run_times": {"this_property": ["r²SCAN+U single point with electric field gradients (24 atoms, 144 k-points, spin-polarised): 47 s on 16 vCPUs (Intel Xeon).", "r²SCAN+U single point (24 atoms, 144 k-points, spin-polarised): 43 s on 16 vCPUs (Intel Xeon).", "Together these used 24 vCPU-minutes."]}}